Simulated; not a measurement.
{"property": "capture of carriers at a defect's level", "host": "germanium", "formula": "Ge", "space_group": "Fd-3m", "defect": "N on a site of Ge next to Sn on a site of Ge", "symbol": "N_Ge–Sn_Ge", "level": "(+1/0)", "series": ["Capture at the levels of N_Ge–Sn_Ge in germanium", "Capture at the (+1/0) level of N_Ge in germanium, alone and with a neighbouring defect", "Capture at the (+1/0) level of Sn_Ge in germanium, alone and with a neighbouring defect"], "method": "Every value is calculated by DFT, and not measured, in our plane-wave PAW DFT code. Each is under its method's name: the screened hybrid HSE06; DD-r²SCAN, which is r²SCAN with a share of 1/ε∞ = 0.065 of unscreened exact exchange; the middle-range hybrid HISS; or plain r²SCAN, whose gap is too narrow. The cell has 216 sites, on the measured lattice (at 298 K, doi:10.1107/S0021889875010965), with a shifted 2×2×2 k-mesh and smooth cutoffs centred on 480 eV (HSE06 and HISS) and 510 eV (DD-r²SCAN and r²SCAN). The defect's runs and the band edges take large frozen cores for Ge. Each charge's start came from a search of many sites, shapes and spins in r²SCAN and HSE06, on an earlier build. HSE06 relaxed those starts. To find two states that a downhill path joins, one charge's structure is then given the other charge and relaxed. Each method relaxed both states at those spins, and followed each along the line through the minima, with closed shells kept unpolarised. Lower electronic states were searched for at both minima's structures, and not at the other points. The points take a looser SCF tolerance than the default, which moved a test's energy by under 0.2 meV. Where the carrier leaves its orbital on the defect, the difference of the two curves is extended as a straight line. Levels have Kumagai and Oba's correction (Phys. Rev. B 89, 195205), and count from that method's own band edges. Cross-sections follow Alkauskas, Yan and Van de Walle (Phys. Rev. B 90, 075202), on each method's anharmonic curves. All take HSE06's electron–phonon coupling with the bands within 26 meV of the edge, uncorrected for the cell's charge, and a point charge's Sommerfeld factor at HSE06's harmonic mean mass. That analysis is by our own code. There is no spin–orbit coupling, dispersion term, vibrational entropy or narrowing of the gap by vibrations.", "lab_check": {"result": "This kind missed most of the marks that were set before it was compared with measurements. Only its levels passed. The figures are HSE06's, mostly for Si, Ge and GaN, and no gate oxide or silicon nitride was checked.", "levels": "Passed in HSE06 and DD-r²SCAN, and missed in the other two. 55 of 57 were found, and missed by 0.13 eV on average (10% of the gap), and by up to 0.67. DD-r²SCAN's missed by 0.13, HISS's by 0.18 and r²SCAN's by 0.28. Differences within a host missed by 0.14 eV, which is 90% of their mean size, though those over 0.2 eV had the right sign in 93% of pairs. The only three in oxides (Ga₂O₃ and ZnO) were all about 0.4 eV too shallow (34 to 71% of their depth). HSE06's gaps of GaN and AlN are 8% too narrow, and the other hybrids' 5 to 16% too wide. Oxides' gaps may be further off.", "relaxation_energies": "Missed. 20 were too large by 0.17 eV on average (53% of the measured mean), as an offset and not a factor, and the other hybrids' were larger still. In GaN about 0.07 eV of that comes from how the measured ones are defined. Changes within a host were good to 28%, and those over 0.1 eV had the right sign in 96% of pairs. Ten phonon energies were 37% too low, largely as they leave out the ions beyond the cell.", "light": "Missed. All 16 energies were too low, by 0.45 eV on average (17%; DD-r²SCAN's missed by 12% and HISS's by 11%) and by up to 1.3 in ZnO, though changes over 0.2 eV within a host all had the right sign. Ten widths in GaN were within 11% on average, but their order was unreliable.", "cross_sections": "Missed badly. 30 of 44 got a value. The 16 that release under three times their relaxation energy were off by a median factor of 10, and by up to 10⁵. The other 14 were off by a median factor of about 6,000, and by up to 10¹⁰ or more, nearly all too low, as were all 7 at attractive centres.", "barriers": "Missed. The cross-sections' own had a value for only 11, which missed by 0.02 eV on average, or as much as their size. Of the 16 classical barriers on the curves, 8 were under 0.1 eV, and the rest were 0.12 to 2.3 eV. So a high barrier or a small cross-section here doesn't show that the real capture is slow."}, "known_error": "A random sample, of 69 levels of 25 defects, was repeated in HSE06 in a cell about twice as large, at one k-point. In gaps over 2 eV the levels moved by 0.3% of the gap on average, the relaxation energies by 1.5% of their mean and the barriers by 5% of theirs. In narrower gaps those were 1.3%, 7% and 27%, the last mostly in a few cases. Cross-sections typically moved under twofold, but at worst by over 10⁵ (in Ge). By the later, fuller set of those repeats, about one in nine distances between the minima, and one in seven Huang–Rhys factors, moved by 10% or more. Searching 26 crossings in all coordinates changed their barriers by about 20% of their mean, and lowered 5 by over 0.1 eV. In a small cell, VASP's HSE06 repeated 172 sums of the two relaxation energies to 0.3% of their mean in the wider gaps, and to 0.5% in the narrower. In one more it ended in another electronic state, and was 55% higher. A barrier that rests on an extended curve is rough. Searching 61 defects again, with three times the random moves, found a lower state at 7 of their 183 stable charges (4%).", "definitions": "Q is the mass-weighted distance along the straight line from the higher charge's minimum (x = 0) to the lower's (x = 1). A charge's relaxation energy is its energy at the other's structure above its own minimum. Its phonon energy is from the cell's curvature along Q about that minimum, and its Huang–Rhys factor counts the phonons in its relaxation. A barrier on the curves is the least classical energy at which the two states meet, with the carrier at its band's edge. Tunnelling or a crossing off the line can make a real activation energy far lower, and a repulsive centre's field adds to it. Marcus's is (released − λ)²/4λ, for the mean relaxation energy λ, where the two are within twofold. A capture is inverted if it releases more than the final charge's relaxation energy. Light's energies are vertical ones, between the level and that band's edge. They're given where they lie in the gap and both charges keep the carrier on the defect, and don't show that it glows. A width is at half height, for a Gaussian. It takes one vibration along the line for all those in the cell, and so is narrower than they would give wherever soft and stiff ones both take part. A cross-section is for direct capture by many phonons alone, into one final structure, and is the coefficient over √(3kT/m), with the density-of-states mass. It leaves out capture through excited or hydrogen-like states, other vibrations, Auger capture and light, so a real one can be far larger. The carrier is taken to be in its band, though many oxides trap holes by themselves. A host's atom between the sites, with an empty site beside it, has sometimes just swung aside by about 1 Å, with its bonds whole. A small v is a vacancy.", "notes_with_values_in_HSE06_unless_they_name_another_method": ["Some of these results are doubtful; see the notes after them."], "band_gap_eV": {"HSE06": 0.79, "DD-r²SCAN": 0.7, "HISS": 1.06, "r²SCAN": 0.45}, "level_above_valence_band_eV": {"HSE06": 0.35, "DD-r²SCAN": 0.26, "HISS": 0.59, "r²SCAN": 0.11}, "distance_between_the_minima_u½Å": {"HSE06": 0.92, "DD-r²SCAN": 0.9, "HISS": 0.9, "r²SCAN": 0.82}, "longest_move_of_an_atom_Å": {"HSE06": 0.02, "DD-r²SCAN": 0.02, "HISS": 0.02, "r²SCAN": 0.02}, "states": [{"charge": 1, "net_spin_μB": 0, "structure_in_HSE06": "One N lies on a 4-fold site of Ge, with 3 Ge at 2.09 Å and 1 Sn at 2.29 Å. One Sn lies 0.31 Å from a 4-fold site of Ge, with 1 N at 2.29 Å and 3 Ge at 2.63 Å. Those two atoms are 2.29 Å apart.", "relaxation_energy_eV": {"HSE06": 0.03, "DD-r²SCAN": 0.03, "HISS": 0.04, "r²SCAN": 0.03}, "phonon_energy_meV": {"HSE06": 18, "DD-r²SCAN": 18, "HISS": 19, "r²SCAN": 18}, "Huang_Rhys_factor": {"HSE06": 1.8, "DD-r²SCAN": 1.7, "HISS": 1.9, "r²SCAN": 1.5}}, {"charge": 0, "net_spin_μB": 1, "structure_in_HSE06": "One N lies on a 4-fold site of Ge, with 3 Ge at 2.09 Å and 1 Sn at 2.27 Å. One Sn lies 0.33 Å from a 4-fold site of Ge, with 1 N at 2.27 Å and 3 Ge at 2.63 Å. Those two atoms are 2.27 Å apart.", "relaxation_energy_eV": {"HSE06": 0.03, "DD-r²SCAN": 0.03, "HISS": 0.03, "r²SCAN": 0.03}, "phonon_energy_meV": {"HSE06": 18, "DD-r²SCAN": 18, "HISS": 19, "r²SCAN": 18}, "Huang_Rhys_factor": {"HSE06": 1.8, "DD-r²SCAN": 1.7, "HISS": 1.8, "r²SCAN": 1.4}}], "electron_capture": {"reaction": "N_Ge–Sn_Ge(+1) + e⁻ → N_Ge–Sn_Ge(0)", "centre": "attractive", "energy_released_eV": {"HSE06": 0.44, "DD-r²SCAN": 0.44, "HISS": 0.48, "r²SCAN": 0.34}, "barrier_rests_on_an_extended_curve_in": "HSE06, DD-r²SCAN, HISS and r²SCAN", "barrier_on_the_curves_eV": {"HSE06": 1.78, "DD-r²SCAN": 2.0, "HISS": 1.9, "r²SCAN": 1.52}, "Marcus's_barrier_eV": {"HSE06": 1.29, "DD-r²SCAN": 1.38, "HISS": 1.41, "r²SCAN": 0.95}, "emitted_light_eV": {"HSE06": 0.41, "DD-r²SCAN": 0.41, "HISS": 0.44, "r²SCAN": 0.31}, "its_width_at_0_K_eV": {"HSE06": 0.05, "DD-r²SCAN": 0.05, "HISS": 0.06, "r²SCAN": 0.05}, "absorbed_light_that_frees_the_carrier_eV": {"HSE06": 0.47, "DD-r²SCAN": 0.48, "HISS": 0.51, "r²SCAN": 0.37}, "doubts_on_the_cross_section": "In HSE06 the capture releases over three times its relaxation energy, where one vibration gives far too little, and other routes usually take over. An attractive centre often captures much faster through its hydrogen-like states.", "direct_multiphonon_cross_section_at_300_K_cm²": {"HSE06": "under 1e-24", "DD-r²SCAN": "under 1e-24", "HISS": "under 1e-24", "r²SCAN": 2.6e-24}, "in_HSE06": {"coupling_eV_per_u½Å": 0.016, "coupling_taken_at": "N_Ge–Sn_Ge(0)", "Sommerfeld_factor_at_300_K": 3.8}}, "hole_capture": {"reaction": "N_Ge–Sn_Ge(0) + h⁺ → N_Ge–Sn_Ge(+1)", "centre": "neutral", "energy_released_eV": {"HSE06": 0.35, "DD-r²SCAN": 0.26, "HISS": 0.59, "r²SCAN": 0.11}, "barrier_on_the_curves_eV": {"HSE06": 0.64, "DD-r²SCAN": 0.35, "HISS": 1.72, "r²SCAN": 0.05}, "Marcus's_barrier_eV": {"HSE06": 0.79, "DD-r²SCAN": 0.43, "HISS": 2.2, "r²SCAN": 0.06}, "emitted_light_eV": {"HSE06": 0.32, "DD-r²SCAN": 0.23, "HISS": 0.55, "r²SCAN": 0.08}, "its_width_at_0_K_eV": {"HSE06": 0.06, "DD-r²SCAN": 0.06, "HISS": 0.06, "r²SCAN": 0.05}, "absorbed_light_that_frees_the_carrier_eV": {"HSE06": 0.38, "DD-r²SCAN": 0.29, "HISS": 0.62, "r²SCAN": 0.13}, "doubts_on_the_cross_section": "In HSE06 the capture releases over three times its relaxation energy, where one vibration gives far too little, and other routes usually take over. The coupling along the line is very weak, as it is where symmetry forbids it, so other vibrations, or a band just past the edge, may carry the capture.", "direct_multiphonon_cross_section_at_300_K_cm²": {"HSE06": "under 1e-24", "DD-r²SCAN": 1.1e-23, "HISS": "under 1e-24", "r²SCAN": 1.2e-20}, "in_HSE06": {"coupling_eV_per_u½Å": 0.0, "coupling_taken_at": "N_Ge–Sn_Ge(+1)", "Sommerfeld_factor_at_300_K": 1.0}}, "agreement_between_methods": {"the_level_lies": {"in the gap's lower half": "HSE06, DD-r²SCAN and r²SCAN", "in the gap's upper half": "HISS"}, "the_lower_barrier_on_the_curves_is": {"the hole's": "HSE06, DD-r²SCAN, HISS and r²SCAN"}, "the_electron's_capture_is": {"inverted": "HSE06, DD-r²SCAN, HISS and r²SCAN"}, "the_hole's_capture_is": {"inverted": "HSE06, DD-r²SCAN, HISS and r²SCAN"}, "range_of_λ_among_the_hybrids_as_percent_of_its_mean": 12}, "atoms_in_HSE06": {"orbital_that_takes_the_carrier": "By Löwdin's projections at x = 0.5 and one k-point, which can make like atoms differ, it has 10% on N1 (mostly s), 10% on Sn1 (mostly p), 9% on Ge3 (mostly p), 9% on Ge2 (mostly p) and 7% on Ge1 (mostly p), and 21% on the half of the atoms that is furthest from the defect.", "bonds_and_near_distances_that_change_most_Å_from_+1_to_0": ["Ge2–Ge13 2.517 → 2.502", "Ge3–Ge14 2.517 → 2.502", "Ge1–Ge10 2.517 → 2.502", "Ge12–Ge3 2.517 → 2.502", "Ge11–Ge2 2.517 → 2.502", "Ge1–Ge9 2.517 → 2.502"], "columns": "atom | place at x = 0, in Å from the defect's middle | move to x = 1, in Å | moments at x = 0 and 1, in μB", "nearest_atoms": ["N1 | 0.66 0.66 -0.66 | 0.01 0.01 -0.01 | 0.00 0.07", "Sn1 | -0.66 -0.66 0.66 | 0.01 0.01 -0.01 | 0.00 0.09", "Ge1 | -0.62 1.83 -1.83 | -0.01 0.00 0.00 | 0.00 0.08", "Ge2 | 1.83 -0.62 -1.83 | 0.00 -0.01 0.00 | 0.00 0.08", "Ge3 | 1.83 1.83 0.62 | 0.00 0.00 0.01 | 0.00 0.08", "Ge4 | -2.27 0.68 2.27 | 0.01 -0.02 -0.01 | 0.00 0.01", "Ge5 | -2.27 -2.27 -0.68 | 0.01 0.01 0.02 | 0.00 0.01", "Ge6 | 0.68 -2.27 2.27 | -0.02 0.01 -0.01 | 0.00 0.01", "Ge7 | 3.36 3.36 -0.62 | 0.00 0.00 0.02 | 0.00 0.01", "Ge8 | 3.36 0.62 -3.36 | 0.00 -0.02 0.00 | 0.00 0.01", "Ge9 | -2.17 3.33 -0.55 | 0.00 0.00 -0.02 | 0.00 0.02", "Ge10 | -2.17 0.55 -3.33 | 0.00 0.02 0.00 | 0.00 0.02", "Ge11 | 3.33 -2.17 -0.55 | 0.00 0.00 -0.02 | 0.00 0.02", "Ge12 | 3.33 0.55 2.17 | 0.00 0.02 0.00 | 0.00 0.02", "Ge13 | 0.55 -2.17 -3.33 | 0.02 0.00 0.00 | 0.00 0.02", "Ge14 | 0.55 3.33 2.17 | 0.02 0.00 0.00 | 0.00 0.02"]}, "curves_in_HSE06": {"columns": "x | Q in u½Å | the cell's energy in eV above its own minimum, of N_Ge–Sn_Ge(+1) | of N_Ge–Sn_Ge(0). Brackets mark a point that the curve leaves out, as one charge's electrons are changing their state there or before it, and a dash one that wasn't obtained.", "points": ["-9.07 | -8.32 | 2.593 | –", "-6.61 | -6.06 | 1.395 | (1.710)", "-4.30 | -3.94 | 0.596 | (0.850)", "-2.06 | -1.89 | 0.138 | 0.290", "0.00 | 0.00 | 0.000 | 0.032", "0.50 | 0.46 | 0.008 | 0.008", "1.00 | 0.92 | 0.033 | 0.000", "3.11 | 2.85 | 0.321 | 0.142", "5.32 | 4.88 | 0.945 | 0.604", "7.56 | 6.93 | 1.913 | 1.403", "9.89 | 9.07 | (3.218) | 2.602"]}, "host_crystal": {"primitive_cell_Å": ["0.0000 2.8289 -2.8289", "-2.8285 -2.8288 0.0000", "0.0000 2.8289 2.8289"], "supercell_matrix": [[3, 6, 3], [3, 0, 3], [3, 0, -3]], "nearest_image_Å": 17, "means_over_directions_in_HSE06": {"optical_permittivity": 15.36, "static_permittivity": 15.4}, "masses_of_one_band_and_valley_in_HSE06": {"electron": {"density_of_states": 0.21, "harmonic_mean": 0.12}, "hole": {"density_of_states": 0.39, "harmonic_mean": 0.077}}}, "notes_on_the_results": {"notes_with_values_in_HSE06_unless_they_name_another_method": ["In DD-r²SCAN and r²SCAN the carrier's orbital reaches across much of the cell, so its values may depend on the cell's size."]}, "run_times": ["HSE06 relaxation and search for lower electronic states in our DFT code, 3 runs (216 atoms): 46 to 62 s each on one H100.", "HSE06 in our DFT code: both charges' relaxations, the points of both curves, and the searches for lower electronic states (216 atoms): 495 s on one H100.", "HSE06 relaxation of the perfect supercell, and band edges in the primitive cell, in our DFT code (216 atoms): 23 s on one H200.", "HSE06 electron–phonon couplings with the band edges in our DFT code (216 atoms): 515 s on one H100.", "DD-r²SCAN in our DFT code: both charges' relaxations, the points of both curves, and the searches for lower electronic states (216 atoms): 922 s on one H100.", "DD-r²SCAN relaxation of the perfect supercell, and band edges in the primitive cell, in our DFT code (216 atoms): 24 s on one H200.", "HISS in our DFT code: both charges' relaxations, the points of both curves, and the searches for lower electronic states (216 atoms): 503 s on one H100.", "HISS relaxation of the perfect supercell, and band edges in the primitive cell, in our DFT code (216 atoms): 38 s on one H200.", "r²SCAN in our DFT code: both charges' relaxations, the points of both curves, and the searches for lower electronic states (216 atoms): 5,811 s on 32 vCPUs (Intel Xeon 6975P-C).", "r²SCAN relaxation of the perfect supercell, and band edges in the primitive cell, in our DFT code (216 atoms): 76 s on 32 vCPUs (AMD EPYC)."]}